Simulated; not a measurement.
{"formula": "Y3Ge5", "space_group": "P-62c", "property": "relaxed structure and formation energy", "method": {"name": "r²SCAN", "program": "dft", "known_error": "On alloys and other crystals with few anions or none in our tests, it missed measured formation enthalpies by 0.05 eV per atom and volumes by 1.5% on average. Its competing phases and elements may have used one too. Put on one zero, their energies agreed within 0.13 meV per atom in nine of ten, but about one magnetic run in fifty ended in another state."}, "notes": ["A learned potential took the relaxation's first steps, and DFT finished it. No distortion of lower symmetry was looked for, except any that an order of spins or orbitals brings, so the crystal may be unstable against one.", "The hull is built from a list of measured and predicted phases of these elements, in the same method. Most of those were relaxed by a learned potential and then loosely by DFT, which in a few left the potential's cell as it was.", "In our tests the cohesive energies of 22 transition metals missed by 0.4 eV per atom on average, and a compound carries its elements' errors in proportion.", "The states at the Fermi level are averaged over about 0.1 eV.", "A label such as Ge1 counts that element's sites, in the structure's order.", "The formation energy is relative to hcp Y (ferromagnetic in r²SCAN, unlike the real metal; the moments lower it by about 40 meV per atom) and diamond Ge."], "structure": {"cell": {"a": 6.891, "c": 8.359}, "sites": [["Y", "6g", 0.3322, 0, 0], ["Ge", "2b", 0, 0, 0.25], ["Ge", "2c", "1/3", "2/3", 0.25], ["Ge", "6h", 0.3992, 0.3306, 0.25]], "relaxed_in": "r²SCAN", "before_relaxation": {"source": "a guess, made by putting other elements into another crystal's structure, and relaxing or resizing it with learned potentials", "space_group": "P-62c", "cell": {"a": 6.9, "c": 8.338}, "sites": [["Y", "6g", 0.3273, 0, 0], ["Ge", "2b", 0, 0, 0.25], ["Ge", "2c", "1/3", "2/3", 0.25], ["Ge", "6h", 0.4034, 0.3351, 0.25]]}}, "values": {"formation_energy_eV_per_atom": -0.774, "energy_above_hull_meV_per_atom": 0, "cohesive_energy_eV_per_atom": 4.74, "band_gap_eV": 0.0, "states_at_fermi_level_per_eV_per_atom": 0.22, "unenhanced_sommerfeld_coefficient_mJ_per_K2_per_mol_of_atoms": 0.52, "density_g_per_cm3": 6.09, "volume_Å3_per_atom": 21.48, "magnetic_order": "none", "dimensions_of_bonding": 3, "is_polar": false, "nearest_neighbours_Å": {"Ge–Ge": 2.55, "Y–Ge": 2.95}, "neighbours": {"Y": "10 Ge at 2.95 to 3.46 Å", "Ge1": "3 Ge at 2.55 Å and 6 Y at 3.10 Å", "Ge2": "3 Ge at 2.57 Å and 6 Y at 3.11 Å", "Ge3": "2 Ge at 2.55 and 2.57 Å (102° apart) and 6 Y (2 at 2.95, 2 at 2.98 and 2 at 3.46 Å) [2 more Ge at 3.18 Å]"}, "shortest_distances_of_other_pairs_Å": {"Y–Y": 3.97}, "lowest_mixture_of_other_formulas": [{"formula": "Y2Ge3", "space_group": "Fmmm", "share_of_atoms": 0.938, "formation_energy_eV_per_atom": -0.826, "structure_is_from": "our own calculations"}, {"formula": "Ge", "share_of_atoms": 0.062}], "energy_above_that_mixture_meV_per_atom": 0}, "notes_on_the_results": {"notes": ["Another structure of this formula, one from the Materials Project in space group Fdd2, is level with the crystal, and has nearly the same volume.", "The relaxed crystal is itself among the listed phases, one built by analogy with a form of Tb₃Ge₅.", "No lower state came from starting with parallel spins.", "Its electrons could fill whole bands, but these overlap the next by at least 1.61 eV."]}, "run_times": {"relaxation_and_ground_state": ["The learned potential PET-MAD, first guess at the structure, which DFT may not use (16 atoms): 12 s on 4 vCPUs (AMD EPYC).", "r²SCAN single point, 5 runs (16 atoms): from 17 s (5×5×5 k-mesh, light settings) to 64 s (5×5×5 k-mesh, spin-polarised, light settings) on 4 vCPUs (AMD EPYC), summing to 3.7 min.", "r²SCAN relaxation, 2 runs (16 atoms): 19 s (180 k-points, 5 steps) and 22 s (294 k-points, 4 steps) on 16 vCPUs (AMD EPYC).", "r²SCAN single point with band energies (16 atoms, 180 k-points, bands at 78 k-points): 23 s on 16 vCPUs (AMD EPYC).", "Together these used 33 vCPU-minutes."]}}